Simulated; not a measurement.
{"formula": "Ca2MnGeO6", "space_group": "P2_1/c", "property": "lattice thermal conductivity", "of": {"temperature_K": 300}, "method": {"name": "the phonons' Boltzmann equation with three-phonon, four-phonon and isotope scattering but none by spins, and wave-like tunnelling between branches, on forces from r²SCAN+U", "program": "The DFT code, phono3py 4.13 and FourPhonon 1.3, with our own scripts for the force constants", "known_error": "In our test of r²SCAN near 300 K on 44 crystals that are bonded in three dimensions, it lay typically 13% above single crystals' measured values and 50% above polycrystals', and one in ten was off by a factor of 2. None of those was a metal or a magnet, or held hydrogen."}, "notes": ["The crystal is taken as perfectly ordered, and any mixing of its elements on one kind of site, as in a solid solution, would usually lower the conductivity, and greatly if their masses differ widely.", "The conductivity is a mean over directions, for the perfect lattice as it is at 0 K, whether or not that survives to this temperature.", "The force constants were fitted to the forces in 70 randomly displaced supercells, with Born charges found by perturbation theory with PBEsol+U, on the crystal as relaxed in that, with a U of 3.9 eV on Mn.", "The forces are those of the ferromagnetic state that was calculated, at 0 K. Heat that the spins carry is left out, and so is their scattering of phonons. That scattering would lower the lattice's part, above all where the spins are disordered. In our test at 300 K, MnF₂, MnO and MnTe, and NiO and Fe₂O₃ with a U, came out at 0.7 to 1.4 times their measured conductivities, but Cr₂O₃ at 3.4 times.", "The strongest bonds set the cubic forces' share, which says little of a loosely held atom.", "The carriers' medians are weighted by the heat that each mode carries, and that of the free path needn't be the product of the other two. These medians follow whichever modes still carry the heat, so more scattering can raise them.", "Branches are counted from the lowest at each wavevector.", "The phonons' mesh has 405 wavevectors, and a listed mode's share of the heat is that of all its equivalent wavevectors together. The modes nearest Γ also stand for the longer waves that the mesh misses, so their shares, and those of the lowest frequencies, depend on the mesh.", "Tunnelling between branches is in the conductivity, and is left out of the shares of the heat and of the medians.", "An element's sites are numbered in the order in which the structure lists them.", "The heat capacity and the diffusivity too are the vibrations' alone.", "Wavevectors q are in the reciprocal axes of the conventional cell.", "The remaining notes are on the crystal's structure and ground state.", "In our tests on oxides, the gap in r²SCAN with a U missed measured ones by 0.5 eV on average, and was about as often too wide as too narrow.", "r²SCAN+U can choose the wrong magnetic order, or give one to a crystal that really has none."], "values": {"conductivity_W_per_m_K": 7.7, "conductivity_by_axis_W_per_m_K": {"a": 7.4, "b": 7.5, "c": 7.9}, "principal_conductivities_W_per_m_K": [7.4, 7.5, 8.2], "isotopically_pure_conductivity_W_per_m_K": 7.7, "conductivity_in_100_nm_grains_W_per_m_K": 5.4, "conductivity_by_axis_within_one_100_nm_grain_W_per_m_K": {"a": 5.2, "b": 5.2, "c": 5.5}, "frequency_below_which_heat_is_carried_in_100_nm_grains_cm-1": {"50%": 113, "90%": 296}, "percent_of_heat_by_the_lowest_three_branches_in_100_nm_grains": 63, "lattice_thermal_diffusivity_mm2_per_s": 2.5, "isochoric_heat_capacity_MJ_per_m3_K": 3.06, "heat_carriers": {"median_free_path_nm": 34, "median_speed_km_per_s": 4.4, "median_lifetime_ps": 7.9, "percent_of_heat_capacity_that_carries_half_the_heat": 0.58}, "frequency_below_which_heat_is_carried_cm-1": {"50%": 91, "90%": 249}, "percent_of_heat_by_frequency_cm-1": {"0 to 50": 15, "50 to 100": 44, "100 to 150": 18, "150 to 200": 6, "200 to 250": 7, "250 to 300": 3, "300 to 350": 3, "over 350": 4}, "percent_of_heat_by_branch": {"1": 19, "2": 28, "3": 27, "4": 2, "5": 2, "6": 1, "7 to 60": 21}, "modes_that_carry_the_most_heat": [{"branch": 3, "at": "q = (1/9, 0, 0)", "equivalent_wavevectors": 2, "frequency_cm-1": 73, "speed_km_per_s": 8.3, "lifetime_ps": 20, "percent_of_heat": 3.8}, {"branch": 3, "at": "q = (1/9, 0, −1/5)", "equivalent_wavevectors": 2, "frequency_cm-1": 68, "speed_km_per_s": 8.2, "lifetime_ps": 21, "percent_of_heat": 3.7}, {"branch": 3, "at": "q = (0, 1/9, 0)", "equivalent_wavevectors": 2, "frequency_cm-1": 56, "speed_km_per_s": 7.7, "lifetime_ps": 23, "percent_of_heat": 3.2}, {"branch": 3, "at": "q = (0, 1/9, 1/5)", "equivalent_wavevectors": 4, "frequency_cm-1": 97, "speed_km_per_s": 8.1, "lifetime_ps": 11, "percent_of_heat": 3.2}, {"branch": 2, "at": "q = (0, 1/9, 0)", "equivalent_wavevectors": 2, "frequency_cm-1": 36, "speed_km_per_s": 5.2, "lifetime_ps": 49, "percent_of_heat": 3.0}, {"branch": 3, "at": "q = (1/9, 1/9, −1/5)", "equivalent_wavevectors": 4, "frequency_cm-1": 88, "speed_km_per_s": 7.9, "lifetime_ps": 9.2, "percent_of_heat": 2.5}, {"branch": 3, "at": "q = (1/9, 1/9, 0)", "equivalent_wavevectors": 4, "frequency_cm-1": 91, "speed_km_per_s": 7.9, "lifetime_ps": 8.6, "percent_of_heat": 2.3}, {"branch": 2, "at": "q = (0, 0, 1/5)", "equivalent_wavevectors": 2, "frequency_cm-1": 49, "speed_km_per_s": 5.3, "lifetime_ps": 28, "percent_of_heat": 2.1}], "heat_capacity_weighted_anharmonic_linewidth_percent_of_frequency": 1.9, "cubic_forces_at_classical_thermal_displacements_percent_of_harmonic": 15, "four_phonon_percent_of_heat_carrying_phonons_scattering": 7, "tunnelling_percent_of_conductivity": 10}, "structure": {"cell": {"a": 5.261, "b": 5.289, "c": 9.114, "beta": 125.23}, "sites": [["Ca", "4e", 0.2428, 0.0369, 0.75], ["Mn", "2a", 0, 0, 0], ["Ge", "2d", 0.5, 0, 0.5], ["O", "4e", 0.1775, 0.2125, 0.4638], ["O", "4e", 0.2518, 0.7146, 0.4635], ["O", "4e", 0.3209, 0.0124, 0.251]], "relaxed_in": "r²SCAN+U (U = 1.7 eV on Mn)", "starting_structure": "a calculated one from the Alexandria database"}, "ground_state": {"method": "r²SCAN+U", "program": "dft", "energy_above_hull_meV_per_atom": 50, "magnetic_order": "ferromagnetic"}, "notes_on_the_results": {"notes": ["The direction of the lowest principal value lies 7° from a.", "The conductivity would be 7% higher without four-phonon scattering, and unchanged in the relaxation-time approximation.", "Our own correction for the longest sound waves, which phono3py's mesh samples poorly, gives 15% of the conductivity.", "The grains' walls are taken to scatter every phonon. The conductivity in grains includes 0.76 W/(m K) of tunnelling, which was calculated again with the walls' scattering added to the modes' widths. The values by axis within one grain include tunnelling.", "Tunnelling isn't calculated again for the mean values without four-phonon scattering and with one isotope of each element, but is held at 0.76 W/(m K).", "By the fitted force constants, the lowest optical mode at Γ is 148 cm⁻¹, with 42% of its kinetic energy on Ca, 26% on Ge and 23% on O (12% on O1); and the lowest mode of the waves that double the cell, at q = (0, 0, 1/2), is 104 cm⁻¹, moving the atoms mostly along a, with 29% of its kinetic energy on Ca, 28% on O (10% on O1 and 10% on O2), 27% on Ge and 16% on Mn. A mode can be low because its atoms are heavy, so these shares needn't show which atom is held most loosely.", "A separate calculation of its harmonic spectrum, by frozen waves, found no imaginary mode at its own wavevectors."]}, "run_times": {"this_property": ["Drawing of randomly displaced supercells: 2 s on 4 vCPUs (Intel Xeon).", "r²SCAN+U single point, 74 runs (spin-polarised): from 13 s (60 atoms, 12 k-points) to 2.3 min (100 atoms, 12 k-points) on 16 vCPUs, summing to 46 min.", "PBEsol+U single point (20 atoms, 48 k-points, spin-polarised): 25 s on 4 vCPUs (Intel Xeon).", "PBEsol+U single point (20 atoms, 200 k-points, spin-polarised): 11 s on 16 vCPUs (AMD EPYC).", "PBEsol+U relaxation (20 atoms, 48 k-points, spin-polarised, 5 steps): 13 s on 16 vCPUs (Intel Xeon).", "PBEsol+U single point with band energies, 2 runs (20 atoms, 200 k-points, spin-polarised): 11 s (bands at 20 k-points) and 25 s (bands at 104 k-points) on 16 vCPUs (AMD EPYC).", "PBEsol+U DFPT permittivity and Born charges with their ground state (20 atoms, 120 k-points, further k-points of its own for the field's response, spin-polarised): 57 s on 16 vCPUs (AMD EPYC).", "phono3py and FourPhonon, phonon Boltzmann transport with three-phonon scattering and randomly sampled four-phonon processes, after a fit of force constants to given forces (20 atoms, 405 three-phonon q-points): 10 min on 16 vCPUs (Intel Xeon).", "Together these used 16 vCPU-hours."]}}